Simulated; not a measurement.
{"formula": "La12MgAl3", "space_group": "P4/mmm", "property": "plasma frequency and Fermi velocity", "method": {"name": "r²SCAN", "program": "The DFT code and BoltzTraP2 26.3.1", "known_error": "In our tests on 28 metals, its plasma frequencies missed the measured ones by 13% in the median and were mostly too high, most of all in the magnets Fe and FeSn, at 1.7 and 2.6 times the measured."}, "notes": ["BoltzTraP2 interpolated the bands from 1890 irreducible k-points. The sums over the Fermi surface are at 300 K, without spin–orbit coupling. The plasma frequency is Drude's, unscreened. All electrons are taken to have one mean free path λ, which isn't calculated. Correlations that make electrons heavier are left out."], "values": {"plasma_frequency_eV": 3.34, "rms_fermi_velocity_1e5_m_per_s": 3.24, "resistivity_times_mean_free_path_1e-16_ohm_m2": 16.1, "lowest_plasma_frequency_eV": 3.17, "highest_plasma_frequency_eV": 3.42, "resistivity_times_mean_free_path_along_best_axis_1e-16_ohm_m2": 14.9, "resistivity_times_mean_free_path_along_worst_axis_1e-16_ohm_m2": 18.9}, "structure": {"cell": {"a": 5.03, "c": 20.042}, "sites": [["La", "1a", 0, 0, 0], ["La", "1b", 0, 0, 0.5], ["La", "2g", 0, 0, 0.2522], ["La", "4i", 0, 0.5, 0.1312], ["La", "4i", 0, 0.5, 0.3766], ["Mg", "1c", 0.5, 0.5, 0], ["Al", "1d", 0.5, 0.5, 0.5], ["Al", "2h", 0.5, 0.5, 0.2522]], "relaxed_in": "r²SCAN", "starting_structure": "a calculated one from the Alexandria database"}, "ground_state": {"method": "r²SCAN", "program": "dft", "energy_above_hull_meV_per_atom": 40, "magnetic_order": "none"}, "notes_on_the_results": {"notes": ["The plasma frequency is 3.42 eV in the ab plane and 3.17 along c, with a root mean square of 3.34. On their own k-mesh, these sums have 1.29 states per eV and atom at the Fermi level.", "The resistivity times λ is 14.9 × 10⁻¹⁶ Ω m² in the ab plane and 18.9 along c, with a harmonic mean of 16.1."]}, "run_times": {"this_property": ["r²SCAN single point with band energies, 14 runs (16 atoms, 98 k-points): from 15 s (bands at 30 k-points) to 89 s (bands at 320 k-points) on 16 vCPUs (AMD EPYC), summing to 14 min.", "BoltzTraP2, band interpolation and Boltzmann transport, 6 runs (16 atoms): from 3 s (15 bands, 30 irreducible k-points) to 33 s (16 bands, 1,890 irreducible k-points) on 4 vCPUs (AMD EPYC), summing to 55 s.", "Together these used 3.7 vCPU-hours."]}}